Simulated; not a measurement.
{"formula": "Cs2Hg5", "space_group": "C2/m", "property": "optical response and colour of a metal", "method": {"name": "r²SCAN", "program": "dft", "known_error": "In our tests on 21 metals, its reflectance near 633 nm missed the measured one by 4 percentage points in the median, but by 19 to 28 in copper, TiN and AuAl₂, and in an earlier test by 38 in VN."}, "notes": ["The spectrum is that of independent particles, without local fields or spin–orbit coupling. The free electrons' damping isn't calculated, but taken as 0.1 eV. The transitions between bands are smeared by 0.1 eV, and their lifetimes, which would smooth peaks and dips, are left out.", "A reflectance is a flat surface's at normal incidence, and the colour is that of its mirror reflection in daylight. They and ε are means over polarisations. The film is free-standing and has that mean ε, and the sunlight is AM1.5G. The sphere is far smaller than the wavelength, and a value for a range is a mean over photon energy. The dip is the lowest clear local minimum from 390 to 750 nm, and its place is only rough.", "The lowest plasmon is taken as the first energy at which ε₁ rises through zero with an ε₂ under 2, or under 5 if that zero is sharp. The strongest peak of energy loss can lie far higher."], "values": {"unscreened_plasma_energy_of_free_electrons_eV": 2.69, "least_unscreened_plasma_energy_over_polarisations_eV": 2.24, "polarisation_of_plasmon_and_onset": "in the direction in which the crystal conducts best", "lowest_plasmon_eV": 6.47, "interband_onset_eV": null, "reflectance_percent": {"450 nm": 34, "550 nm": 34, "633 nm": 30, "650 nm": 30}, "permittivity_at_633_nm": {"ε1": 2.6, "ε2": 6.9}, "dip_in_reflectance": {"wavelength_nm": 700, "reflectance_percent": 29}, "interband_ε2": {"0.5 eV": 41, "0.75 eV": 26, "1 eV": 16, "1.25 eV": 7.5, "1.5 eV": 5.6, "2 eV": 6.7, "3 eV": 6.8, "5 eV": 3.2}, "colour_CIELAB": {"L*": 64, "a*": -2, "b*": -2, "C*": 3}, "sunlight_absorbed_by_an_opaque_piece_percent": 57, "daylight_through_a_10_nm_film_percent": 50, "width_of_hyperbolic_range_eV": 0.0, "absorption_of_a_small_sphere_in_water_um2_per_um3": {"400 to 700 nm": 21, "700 to 1350 nm": 15}, "mean_interband_ε2_from_800_to_2500_nm": 17}, "structure": {"cell": {"a": 12.207, "b": 5.689, "c": 7.701, "beta": 104.32}, "sites": [["Cs", "4i", 0.3632, 0, 0.2141], ["Hg", "2a", 0, 0, 0], ["Hg", "4i", 0.0997, 0, 0.4094], ["Hg", "4i", 0.3233, 0, 0.6961]], "relaxed_in": "r²SCAN", "starting_structure": "a calculated one from the Alexandria database"}, "ground_state": {"method": "r²SCAN", "program": "dft", "energy_above_hull_meV_per_atom": 7, "magnetic_order": "none"}, "notes_on_the_results": {"notes": ["The free electrons' plasma energy is 2.69 eV (3.3 at 47° from a, 2.4 along b and 2.2 at 33° from c). The plasmon is given for light polarised in the direction in which the crystal conducts best. That polarisation's ε₁ first rises through zero at 1.66 eV, but with an ε₂ of 6.6 that is too damped to count as a plasmon. The lowest zero that is sharp, or has little loss, is the plasmon at 6.47 eV.", "Up to 8 eV, the mean ε₂ of the transitions between bands has a local peak of 7.9 at 3.4 eV. For light polarised in the direction in which the crystal conducts best, the ε₂ of the transitions between bands is already over 1 at 0.3 eV, the lowest energy that is looked at, so no onset is given. A clear window, in which it stays under 1 just above the plasmon, is looked for only where the plasmon lies under 5 eV.", "At 633 nm, by axis, ε is 0.75 + 11i along b, 1.8 + 5.5i perpendicular to the ab plane and 5.1 + 4.4i along a. Depending on the polarisation, the reflectance runs from 20 to 42%, a contrast of 22 points.", "Between 0.5 and 5 eV, a small sphere of it in water absorbs with its most prominent peak at 1.40 eV, where its cross-section for each volume is 20 μm² per μm³ and ε is −3.6 + 6.2i for the polarisation that absorbs most. By 5 eV that cross-section has risen further, to 108. The sphere's plasmon needs ε₁ near −3.5 and a small ε₂.", "From 2.57 eV to 4.06 eV, ε₁ is negative for one polarisation and positive for another, and that is the widest of several such stretches. But to count as hyperbolic it has to be larger in size than ε₂ in both, and no such range is 0.05 eV wide. Within that stretch it comes nearest at 3.51 eV, where ε is −3.2 + 7.5i at 42° from c and 3.6 + 8.4i at 28° from a."]}, "run_times": {"this_property": ["r²SCAN single point with independent-particle optics (7 atoms, 240 k-points, 120-point k-mesh for the optics, 129 bands, k·p interpolation between the k-points): 3.1 min on 4 vCPUs (Intel Xeon)."]}}